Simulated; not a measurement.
{"formula": "CsBiCo2Br8", "space_group": "R-3", "property": "magnetic ground state among collinear orders", "method": {"name": "r²SCAN+U+rVV10 (U = 2.3 eV on Co)", "program": "dft", "known_error": "On oxides and halides with a U in our tests, it told rightly whether a magnet has a net moment or is an antiferromagnet in 158 of 184, missed measured ordered moments by 0.3 μB on average, and gave an order to 10 of 11 that really have none. Its competing phases and elements may have used any of our builds. Put on one zero, their energies agreed within 0.13 meV per atom in nine of ten, but about one magnetic run in fifty ended in another state."}, "notes": ["The moments are spins alone, and a site's is that within a sphere whose radius is about 0.4 of its atom's shortest bond.", "A label such as Br1 counts that element's sites, in the structure's order.", "The values with spin–orbit coupling rest on a further run, with no atom moved and the spins started along c. All the others leave it out.", "In our tests on five chlorides and bromides, the gap in r²SCAN with a U was up to 1.5 eV too narrow.", "With spin–orbit coupling a gap in r²SCAN+U+rVV10 is usually too narrow, so it needn't be nearer the real one than the gap without."], "caution": "Some of these results are doubtful; see the notes after them.", "structure": {"cell": {"a": 6.786, "c": 29.138}, "sites": [["Cs", "3a", 0, 0, 0], ["Bi", "3b", 0, 0, 0.5], ["Co", "6c", 0, 0, 0.2504], ["Br", "6c", 0, 0, 0.3307], ["Br", "18f", 0.0167, 0.3539, 0.5567]], "relaxed_in": "r²SCAN+U+rVV10 (U = 2.3 eV on Co)", "starting_structure": "a calculated one from the Alexandria database"}, "values": {"magnetic_order": "antiferromagnetic", "kind_of_order_is_decided_in_this_method": true, "net_moment_μB_per_formula_unit": 0.0, "site_moments_μB": {"Co": [2.57, -2.57], "Br1": [0.06, -0.06]}, "with_spin_orbit": {"sizes_of_spin_moments_μB": {"Co": 2.57}}, "without_it_on_the_same_k_points": {"sizes_of_spin_moments_μB": {"Co": 2.57}}, "list_of_orders": [{"order": "spins opposed in none of the Co–Co pairs at 6.22 Å and all at 6.26 Å", "energy_meV_per_magnetic_atom": -1.0}, {"order": "the ground state's order (spins opposed in all of the Co–Co pairs at 6.22 Å and all at 6.26 Å)", "energy_meV_per_magnetic_atom": -0.9}, {"order": "spins opposed in 1/3 of the Co–Co pairs at 6.22 Å and 1/3 at 6.26 Å", "energy_meV_per_magnetic_atom": -0.7}, {"order": "spins opposed in 2/3 of the Co–Co pairs at 6.22 Å and 1/3 at 6.26 Å", "energy_meV_per_magnetic_atom": -0.6}, {"order": "parallel spins", "energy_meV_per_magnetic_atom": 0}]}, "ground_state": {"method": "r²SCAN+U+rVV10", "program": "dft", "energy_above_hull_meV_per_atom": 52}, "notes_on_the_results": {"notes": ["By their coarse meshes of k-points, the list's energies can be several meV off.", "Spins are opposed in all of the Co–Co pairs at 6.22 Å and in all at 6.26 Å. The spins form alternating (001) layers, 4.9 Å apart. With its spins parallel, the net moment is 6.00 μB per formula unit, which counts the spin outside the spheres too.", "This is the lowest state found from 14 collinear starts. The list's distances and energies, per Co, are from rougher runs with fewer k-points, on the structure relaxed from parallel spins. With the full k-points, and relaxed only where that promised a gain, this state lies 0.9 meV per Co below parallel spins. Relaxing this order promised next to no gain, so its structure is the one to which the parallel start relaxed. The order that is lowest in the list has no final run to set against this one, so the pattern of the opposed spins is in doubt. The list leaves out further states, from −0.1 up.", "The electrons with a U may settle in several states, and this is the lowest that a search found in this cell."]}}